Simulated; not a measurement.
{"formula": "InAlAs2", "space_group": "R3m", "property": "surface energy and band edges", "of": {"face": "(0 1 -1 2)", "terminations": ["InAl, with 2 As at 0.84 Å beneath it as cut", "2 As, with InAl at 0.84 Å beneath it as cut"]}, "method": {"name": "r²SCAN+rVV10 on a slab", "program": "dft"}, "notes": ["The cut breaks 3.3 Al–As (2.51 Å) and 3.3 In–As (2.59 Å) bonds per nm², for the two new faces together.", "The slab's two sides differ, so its energy and stress are their means, and any pair of numbers is in the order of the terminations.", "The slab is bare and stoichiometric. A learned potential (PET-OMat) chose its cut."], "caution": "Some of these results are doubtful; see the notes after them.", "values": {"mean_surface_energy_J_per_m2": null, "ionisation_energy_eV": null, "electron_affinity_eV": null}, "structure": {"cell": {"a": 4.149, "c": 20.368}, "sites": [["In", "3a", 0, 0, 0], ["Al", "3a", 0, 0, 0.4989], ["As", "3a", 0, 0, 0.1293], ["As", "3a", 0, 0, 0.6186]], "relaxed_in": "r²SCAN+rVV10", "starting_structure": "a guess, made by putting other elements into another crystal's structure, and relaxing or resizing it with learned potentials", "slab": {"atoms": 28, "thickness_A": 23.7, "surface_cell": {"a": 4.15, "b": 7.2, "gamma": 90.0}}}, "ground_state": {"method": "r²SCAN+rVV10", "program": "dft", "energy_above_hull_meV_per_atom": 25, "magnetic_order": "none"}, "notes_on_the_results": {"notes": ["As cut, the slab has an electric field inside, from a polar cut or from charge that passes between its sides, and it wasn't relaxed. Another termination of this face needn't have one. Such a field tilts a slab's levels, and makes its energy depend on its thickness. So its figures are unreliable, and none is given as a value.", "The remaining notes are on the crystal's structure and ground state.", "The crystal lies 25 meV per atom above another structure of this formula, one from Alexandria in space group I-42d.", "At its size, the gap in r²SCAN+rVV10 is typically 20 to 40% too narrow, by our tests, and can be under half the real one."], "on_the_method": {"known_error": "None applies, since it gives no value."}}, "run_times": {"this_property": ["The learned potential PET-OMat, first guess at the structure, which DFT may not use (4 atoms): 11 s on 4 vCPUs (Intel Xeon).", "The learned potential PET-OMat, screening and relaxations of candidate slabs, 5 runs (at most 128 atoms): from 31 s (1 face) to 2.7 min (12 faces) on 16 vCPUs (AMD EPYC), summing to 5.5 min.", "r²SCAN+rVV10 relaxation in a fixed cell, 4 runs (cell with vacuum): from 29 s (28 atoms, 9 k-points, 4 steps) to 73 s (40 atoms, 12 k-points, 6 steps) on 16 vCPUs (AMD EPYC), summing to 3.0 min.", "r²SCAN+rVV10 single point, 19 runs: from 18 s (24 atoms, 15 k-points, cell with vacuum) to 3.5 min (56 atoms, 56 k-points, cell with vacuum) on 16 vCPUs, summing to 20 min.", "r²SCAN+rVV10 single point, 9 runs: from 8 s (4 atoms, 108 k-points) to 86 s (4 atoms, 2,240 k-points) on 4 vCPUs (AMD EPYC), summing to 3.5 min.", "r²SCAN+rVV10 single point with band energies, 2 runs (40 atoms, cell with vacuum): 51 s (9 k-points, bands at 20 k-points) and 79 s (21 k-points, bands at 21 k-points) on 16 vCPUs (AMD EPYC).", "r²SCAN+rVV10 single point with band energies, 2 runs (4 atoms, bands at 1 k-point): 6 s (64 k-points) and 7 s (196 k-points) on 4 vCPUs (AMD EPYC).", "HSE06 single point with band energies (4 atoms, 196 k-points, bands at 1 k-point): 18 s on 16 vCPUs (AMD EPYC).", "HSE06 single point, 2 runs (28 atoms, cell with vacuum): 4.6 min (4 k-points) and 9.3 min (8 k-points) on 16 vCPUs (AMD EPYC).", "Together these used 12 vCPU-hours.", "These runs were for 7 cuts of its faces together."]}}